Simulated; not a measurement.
{"formula": "YbAgS2", "space_group": "I4_1/amd", "property": "magnetic moments under pressure", "method": {"name": "r²SCAN, from cells of slightly less and more volume with the shape and atoms relaxed, at 0 K", "program": "dft", "known_error": "In our tests of r²SCAN on three strongly magnetic metals, the net moment's fall with pressure was within 12% of the measured one in two of them, but three times too small in YFe₂, and in 29 crystals whose d ln m/d ln V was 1 or more, another meta-GGA found no magnetic order in half, and typically differed by a factor of two in the rest."}, "notes": ["The values leave out spin–orbit coupling.", "The remaining notes are on the crystal's structure and ground state.", "r²SCAN binds trivalent Yb too weakly, by about 0.6 eV for each Yb atom beyond its usual error, and divalent YbCl₂ by 0.4, in our tests against measurement. It also puts Yb's filled 4f levels too high, which narrows the gap of a compound of divalent Yb or closes it.", "r²SCAN can give a metal moments that are too large, or that the real one lacks, and can choose the wrong order."], "caution": "Some of these results are doubtful; see the notes after them.", "values": {"log_moment_slope_with_log_volume": null, "hydrostatic_bulk_modulus_GPa": null}, "structure": {"origin_choice": 2, "cell": {"a": 5.36, "c": 11.713}, "sites": [["Ag", "4a", 0, 0.75, 0.125], ["Yb", "4b", 0, 0.25, 0.375], ["S", "8e", 0, 0.25, 0.1384]], "relaxed_in": "r²SCAN", "starting_structure": "a calculated one from the Materials Project"}, "ground_state": {"method": "r²SCAN", "program": "dft", "energy_above_hull_meV_per_atom": 0, "magnetic_order": "ferromagnetic", "kind_of_order_is_decided_in_this_method": false}, "notes_on_the_results": {"notes": ["Under pressure the cell has a strain that costs next to nothing, so no slope is given.", "Its elastic constants didn't settle whether the structure is mechanically stable, and these results are for it with its symmetry kept.", "The remaining notes are on the crystal's structure and ground state.", "The magnetic order is undecided, since the lowest states are too close to rank with confidence.", "A distortion to a lower symmetry strains the crystal by up to 0.5%, which is averaged out in the structure that is given.", "With an open 4f shell on Yb, the crystal may really have a gap: in our tests r²SCAN left none in NaYbS₂, to which HSE06 gave 2.2 eV.", "Spin–orbit coupling takes the ground state's density of states at the Fermi level from 0.89 to 1.67 per eV per atom. So large a change may come from a sharp peak, and is then unreliable."]}, "run_times": {"this_property": ["r²SCAN relaxation in a fixed cell, 4 runs (32 atoms, 140 k-points, spin-polarised): from 14 min (3 steps) to 25 min (5 steps) on 16 vCPUs (AMD EPYC), summing to 68 min.", "r²SCAN relaxation in a fixed cell (32 atoms, 140 k-points, spin-polarised, 5 steps): 54 min on 32 vCPUs (AMD EPYC).", "r²SCAN relaxation in a fixed cell, with its SCF unconverged (32 atoms, 140 k-points, spin-polarised): 20 min on 16 vCPUs (AMD EPYC).", "Together these used 52 vCPU-hours."]}}